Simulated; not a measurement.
{"material": "amorphous Al₆₄B₂₀Ti₁₆ oxide", "family": "silicate glasses and oxynitrides", "design": {"base": "Al", "second": "Ti", "second_percent": 16, "third": "B", "third_percent": 20, "fourth": null, "fourth_percent": 0, "nitrogen": 0}, "nominal_atomic_percent": {"Al": 24.81, "B": 7.75, "O": 61.24, "Ti": 6.2}, "method": "One cell of this glass, which learned potentials quenched from the melt and DFT then relaxed. One cell's values scatter about the glass's. Springs kept the hot anions from pairing. So fast a quench leaves more disorder than a real glass has, and the composition may really crystallise or unmix. VASP then calculated the cells in r²SCAN+rVV10 at one k-point, without spin. A cell counts as relaxed if no force is over 0.15 eV/Å. A learned potential proposes how the ions follow a strain or a field, and directions in which it slides are pinned. That can leave one cell's modulus a fifth too high. The moduli are Voigt's averages, an upper bound. Neighbours are counted within 1.32 times the cation's usual distance to its three nearest anions, and their means are over the cations. The mean bond length averages each kind of bond's median. The formation energy is from the elements' crystals and molecules, whose runs had their own cutoff and k-meshes, with no correction. The electrons' responses are plain r²SCAN's. The spectrum is of independent electrons on a finer mesh, with the empty bands raised by HSE06's shift. Tauc's line is fitted where α is 30,000 to 200,000 per cm, and no gap is given where it ends well below the cells' lowest transitions. The index is at 633 nm, from ε∞ in a finite field, with that spectrum's dispersion.", "check_against_measurements": {"summary": "Against measurements on dense films and bulk glasses of oxides and oxynitrides, this method's mean error, and its root-mean-square error in a change, were: density 1% low and 5% (45 cases); Young's modulus 18% low and 21% (29 cases); index 1% high and 3% (34 cases); dielectric constant κ 3% low and 37% (76 cases); Tauc gap 13% low and 23% (31 cases, and 1 with no value). Over amorphous materials of all sorts, they were 1% high and 2% for 50 bond lengths, and 1% high and 13% for 53 coordination numbers. No formation energy or thermal conductivity was compared.", "properties": {"density": {"bar": "met", "least_change_taken_as_resolved": "12%"}, "Young's modulus": {"bar": "missed, with an error in a change of 21% (23% among films), against a bar of 11% and 64% for predicting no change", "least_change_taken_as_resolved": "26%"}, "refractive index": {"bar": "missed, with an error in a change of 4.1% among films, against a bar of 3.5% and 19% for predicting no change", "least_change_taken_as_resolved": "7%"}, "dielectric constant κ": {"bar": "missed, with an error in a change of 37% (45% among films), against a bar of 15% and 90% for predicting no change", "least_change_taken_as_resolved": "57%"}, "Tauc gap": {"bar": "missed, with an error in a change of 23%, against a bar of 9% and 39% for predicting no change", "least_change_taken_as_resolved": "26%"}, "mean bond length": {"bar": "missed, with an error in a change of 2.7% among films, against a bar of 2% and 22% for predicting no change", "least_change_taken_as_resolved": "4%"}, "mean coordination number": {"bar": "missed, with an error in a change of 13% (15% among films), against a bar of 10% and 69% for predicting no change", "least_change_taken_as_resolved": "17%"}}}, "atoms_in_the_cell": {"Al": 25, "B": 7, "O": 60, "Ti": 6}, "density_g_per_cm3": 3.25, "youngs_modulus_gpa": 142.665, "mean_coordination": 4.684, "mean_bond_length_angstrom": 1.782, "formation_energy_ev_per_atom": -3.117, "static_dielectric_constant": 9.678, "refractive_index": 1.785, "tauc_gap_ev": 4.803, "bulk_modulus_gpa": 98.646, "shear_modulus_gpa": 56.66, "electronic_dielectric_constant": 3.111, "hse06_gap_between_levels_at_gamma_ev": 4.385, "failures": [], "structure_from_the_learned_potential": {"cubic_cell_side_angstrom": 10.071, "positions_angstrom": {"Al": [[4.39, 7.686, 4.216], [0.712, 3.732, 5.067], [2.015, 10.054, 3.346], [2.923, 8.566, 0.361], [5.221, 3.616, 0.698], [7.188, 7.245, 4.875], [7.844, 3.971, 0.125], [3.075, 4.315, 7.039], [0.314, 7.877, 5.206], [5.694, 5.477, 8.332], [5.026, 0.7, 9.487], [2.597, 8.828, 5.937], [7.091, 6.883, 0.723], [2.566, 5.673, 4.658], [6.748, 4.956, 3.129], [9.248, 1.556, 3.316], [0.228, 5.101, 9.951], [4.187, 6.408, 1.633], [8.61, 9.991, 6.014], [2.626, 2.754, 9.809], [7.782, 2.868, 5.485], [7.539, 0.484, 0.586], [6.329, 2.12, 2.754], [1.03, 3.767, 2.317], [0.477, 9.416, 1.273]], "B": [[3.854, 1.387, 6.805], [3.395, 2.399, 2.483], [9.232, 3.747, 7.533], [4.341, 0.762, 4.366], [3.173, 5.418, 9.67], [6.322, 1.165, 7.038], [5.342, 5.124, 5.646]], "O": [[0.488, 0.649, 2.628], [3.962, 4.845, 0.703], [9.955, 3.375, 0.702], [9.717, 8.043, 2.046], [6.979, 10.065, 6.686], [3.521, 6.442, 3.257], [2.835, 0.249, 6.894], [4.33, 2.365, 9.842], [3.175, 1.362, 3.349], [0.443, 6.517, 8.996], [7.871, 2.171, 9.809], [9.306, 0.21, 0.291], [4.311, 1.567, 5.49], [3.345, 7.256, 5.57], [5.043, 1.062, 7.634], [6.261, 4.309, 9.472], [6.468, 7.531, 6.493], [9.802, 3.248, 3.487], [4.507, 8.258, 1.7], [6.086, 4.932, 6.742], [5.866, 5.81, 4.56], [4.036, 4.726, 5.571], [1.47, 1.561, 9.266], [7.855, 1.182, 2.34], [1.104, 2.095, 5.609], [2.165, 9.109, 1.892], [0.816, 5.413, 1.627], [3.88, 5.332, 8.349], [3.06, 6.774, 0.157], [8.691, 8.359, 5.207], [2.359, 2.739, 1.594], [3.74, 9.456, 4.444], [6.063, 8.225, 3.891], [8.543, 8.182, 8.224], [1.199, 7.875, 6.753], [1.635, 4.842, 6.183], [5.969, 6.069, 1.864], [8.093, 6.114, 3.625], [3.87, 9.542, 9.446], [9.08, 3.967, 6.146], [2.009, 4.455, 9.454], [6.256, 6.954, 9.194], [1.291, 9.245, 4.721], [8.599, 1.327, 4.954], [6.636, 9.943, 9.179], [6.871, 3.365, 4.082], [6.826, 3.63, 1.681], [0.725, 6.509, 4.205], [1.238, 8.877, 9.753], [9.992, 0.048, 7.14], [3.084, 2.563, 7.398], [6.883, 2.352, 6.852], [8.453, 5.683, 0.784], [7.222, 8.607, 1.291], [9.822, 2.548, 7.847], [4.632, 2.943, 2.384], [1.952, 4.202, 3.789], [8.896, 4.503, 8.62], [5.787, 0.815, 1.175], [5.564, 0.74, 3.66]], "Ti": [[5.839, 9.27, 2.306], [1.245, 1.343, 7.17], [9.709, 6.436, 2.634], [0.32, 8.111, 8.38], [6.836, 8.428, 8.017], [9.711, 1.889, 9.669]]}}, "structure_relaxed_by_dft": {"cubic_cell_side_angstrom": 10.068, "positions_angstrom": {"Al": [[4.29, 7.771, 3.999], [0.715, 3.719, 5.052], [2.017, 0.013, 3.333], [2.858, 8.562, 0.332], [5.247, 3.619, 0.675], [7.158, 7.199, 4.912], [7.859, 3.998, 0.12], [3.054, 4.332, 7.051], [0.304, 7.859, 5.163], [5.731, 5.503, 8.294], [5.042, 0.688, 9.505], [2.579, 8.843, 5.889], [7.101, 6.893, 0.75], [2.583, 5.658, 4.637], [6.765, 4.945, 3.13], [9.242, 1.557, 3.325], [0.26, 5.109, 9.941], [4.204, 6.376, 1.62], [8.575, 9.959, 5.999], [2.656, 2.748, 9.714], [7.756, 2.849, 5.504], [7.538, 0.503, 0.594], [6.325, 2.139, 2.748], [1.038, 3.764, 2.299], [0.464, 9.428, 1.264]], "B": [[3.823, 1.39, 6.821], [3.395, 2.449, 2.444], [9.238, 3.752, 7.534], [4.286, 0.839, 4.355], [3.2, 5.432, 9.639], [6.312, 1.096, 7.061], [5.345, 5.077, 5.639]], "O": [[0.49, 0.678, 2.605], [3.985, 4.843, 0.661], [9.96, 3.401, 0.709], [9.712, 8.052, 2.035], [6.936, 9.976, 6.674], [3.517, 6.333, 3.216], [2.805, 0.24, 6.903], [4.361, 2.348, 9.834], [3.161, 1.422, 3.327], [0.485, 6.515, 8.976], [7.889, 2.195, 9.824], [9.294, 0.222, 0.294], [4.239, 1.625, 5.501], [3.327, 7.297, 5.434], [5.014, 1.023, 7.631], [6.278, 4.332, 9.455], [6.553, 7.395, 6.598], [9.799, 3.245, 3.476], [4.508, 8.252, 1.986], [6.076, 4.823, 6.74], [5.911, 5.75, 4.568], [4.017, 4.735, 5.578], [1.465, 1.537, 9.283], [7.846, 1.171, 2.356], [1.086, 2.079, 5.608], [2.159, 9.122, 1.874], [0.847, 5.422, 1.612], [3.902, 5.372, 8.32], [3.087, 6.796, 0.172], [8.674, 8.321, 5.224], [2.374, 2.773, 1.537], [3.67, 9.531, 4.411], [6.045, 8.25, 4.001], [8.54, 8.174, 8.354], [1.191, 7.876, 6.714], [1.619, 4.838, 6.169], [5.979, 6.063, 1.865], [8.104, 6.117, 3.603], [3.951, 9.468, 9.52], [9.066, 3.948, 6.143], [2.029, 4.463, 9.4], [6.229, 6.963, 9.246], [1.246, 9.253, 4.682], [8.584, 1.308, 4.953], [6.665, 9.987, 9.173], [6.887, 3.346, 4.076], [6.846, 3.639, 1.675], [0.734, 6.491, 4.172], [1.219, 8.9, 9.717], [9.943, 0.033, 7.146], [3.059, 2.576, 7.466], [6.918, 2.265, 6.883], [8.469, 5.7, 0.784], [7.202, 8.614, 1.318], [9.84, 2.559, 7.862], [4.645, 2.982, 2.365], [1.959, 4.166, 3.782], [8.912, 4.519, 8.62], [5.794, 0.819, 1.201], [5.547, 0.795, 3.691]], "Ti": [[5.895, 9.307, 2.406], [1.203, 1.318, 7.172], [9.712, 6.431, 2.608], [0.315, 8.1, 8.343], [6.834, 8.404, 8.065], [9.72, 1.903, 9.694]]}}, "run_times": ["melt and quench on the learned potential PET-MAD-S 1.6 (with VASP's single points, to correct its pressure), 6 runs (98 atoms): 6,697 to 7,111 s each on 4 vCPUs (AMD EPYC).", "r²SCAN+rVV10 relaxation in VASP, 6 runs (98 atoms): 319 to 469 s each on 16 vCPUs (AMD EPYC).", "r²SCAN response to a field in VASP, 4 runs (98 atoms): 936 to 1,199 s each on 16 vCPUs (AMD EPYC, Intel Xeon).", "r²SCAN+rVV10 force constants in VASP, 4 runs (98 atoms): 413 to 609 s each on 16 vCPUs (AMD EPYC, Intel Xeon).", "r²SCAN+rVV10 elastic constants in VASP, 6 runs (98 atoms): 689 to 1,585 s each on 16 vCPUs (AMD EPYC, Intel Xeon).", "HSE06 levels in VASP, 4 runs (98 atoms): 119 to 144 s each on 16 vCPUs (AMD EPYC).", "r²SCAN optical spectrum in VASP, 4 runs (98 atoms): 456 to 688 s each on 16 vCPUs (AMD EPYC, Intel Xeon)."]}